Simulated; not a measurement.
{"formula": "K2NaInSb2", "space_group": "Cmce", "property": "relaxed structure and formation energy", "method": {"name": "r²SCAN+rVV10", "program": "dft", "known_error": "On compounds with a large volume per atom in our tests, it missed measured formation enthalpies by 0.06 eV per atom and volumes by 1.7% on average. Its competing phases and elements may have used any of our builds. Put on one zero, their energies agreed within 0.13 meV per atom in nine of ten, but about one magnetic run in fifty ended in another state."}, "notes": ["A learned potential took the relaxation's first steps, and DFT finished it. No distortion of lower symmetry was looked for, except any that an order of spins or orbitals brings, so the crystal may be unstable against one.", "The values with spin–orbit coupling rest on a further run, with no atom moved. All the others leave it out.", "The hull is built from a list of measured and predicted phases of these elements, in the same method. Most of those were relaxed by a learned potential and then loosely by DFT, which in a few left the potential's cell as it was.", "A label such as K1 counts that element's sites, in the structure's order.", "The formation energy is relative to bcc K, bcc Na, fcc In and rhombohedral Sb.", "Our list of phases has no other structure of this formula, so none was compared.", "Without spin–orbit coupling, a narrow gap in r²SCAN+rVV10 of a compound of Sb, Te, Hg or Tl can be too wide as well as too narrow.", "With spin–orbit coupling a gap in r²SCAN+rVV10 is usually too narrow, so it needn't be nearer the real one than the gap without."], "caution": "Some of these results are doubtful; see the notes after them.", "structure": {"cell": {"a": 13.997, "b": 16.33, "c": 6.987}, "sites": [["K", "8e", 0.25, 0.1728, 0.25], ["K", "8f", 0, 0.173, 0.7201], ["Na", "8d", 0.3815, 0, 0], ["In", "8d", 0.1326, 0, 0], ["Sb", "8e", 0.25, 0.3941, 0.25], ["Sb", "8f", 0, 0.1058, 0.2059]], "relaxed_in": "r²SCAN+rVV10", "before_relaxation": {"source": "a calculated one from the Materials Project", "space_group": "Cmce", "cell": {"a": 14.238, "b": 16.644, "c": 7.089}, "sites": [["K", "8e", 0.25, 0.1738, 0.25], ["K", "8f", 0, 0.1718, 0.7209], ["Na", "8d", 0.3809, 0, 0], ["In", "8d", 0.1322, 0, 0], ["Sb", "8e", 0.25, 0.3941, 0.25], ["Sb", "8f", 0, 0.1058, 0.2061]]}}, "values": {"formation_energy_eV_per_atom": -0.619, "energy_above_hull_meV_per_atom": 0, "cohesive_energy_eV_per_atom": 2.49, "band_gap_eV": 1.08, "gap_is_direct": true, "least_direct_gap_eV": 1.08, "density_g_per_cm3": 3.82, "volume_Å3_per_atom": 33.27, "magnetic_order": "none", "formation_energy_with_spin_orbit_eV_per_atom": -0.621, "band_gap_with_spin_orbit_eV": 0.93, "least_direct_gap_with_spin_orbit_eV": 0.93, "dimensions_of_bonding": 3, "is_polar": false, "nearest_neighbours_Å": {"In–Sb": 2.91, "Na–Sb": 3.07, "K–Sb": 3.57}, "neighbours": {"K1": "5 Sb (1 at 3.61, 2 at 3.66 and 2 at 3.68 Å), 2 In at 3.70 Å, 2 Na at 3.80 Å and 4 K (2 at 4.31 and 2 at 4.32 Å)", "K2": "5 Sb at 3.57 to 3.76 Å, 2 Na at 3.62 Å, 2 In at 3.90 Å and 4 K (2 at 4.30 and 2 at 4.32 Å)", "Na": "4 Sb (2 at 3.07 and 2 at 3.16 Å), 1 Na at 3.32 Å, 3 In (1 at 3.48 and 2 at 3.50 Å) and 4 K (2 at 3.62 and 2 at 3.80 Å)", "In": "4 Sb (2 at 2.91 and 2 at 2.96 Å), 3 Na (1 at 3.48 and 2 at 3.50 Å), 4 K (2 at 3.70 and 2 at 3.90 Å) and 1 In at 3.71 Å", "Sb1": "2 In at 2.96 Å, 2 Na at 3.07 Å and 5 K (1 at 3.61, 2 at 3.66 and 2 at 3.67 Å)", "Sb2": "2 In at 2.91 Å, 2 Na at 3.16 Å and 5 K at 3.57 to 3.76 Å"}, "lowest_mixture_of_other_formulas": [{"formula": "K3InSb2", "space_group": "Ibam", "share_of_atoms": 0.667, "formation_energy_eV_per_atom": -0.564, "structure_is_by_analogy": true}, {"formula": "Na3InSb2", "space_group": "P2_1/c", "share_of_atoms": 0.333, "formation_energy_eV_per_atom": -0.513, "structure_is_from": "the Materials Project"}], "energy_above_that_mixture_meV_per_atom": -72}, "measured": ["Measured on NaK2InSb2 (phase not stated): density 3.784 g/cm³ (calculated from X-ray cell)."], "notes_on_the_results": {"notes": ["The relaxed crystal is itself among the listed phases, one from the Materials Project, and the Materials Project or the COD lists a sample in its space group.", "No moments survive from a start with parallel spins.", "The band gap is direct, at Γ.", "Its band edges weren't searched for again with spin–orbit coupling, so its gap with that may be too wide."]}, "run_times": {"relaxation_and_ground_state": ["r²SCAN+rVV10 single point, 3 runs (24 atoms): from 15 s (8 k-points) to 2.0 min (16 k-points, spin-polarised) on 4 vCPUs, summing to 2.6 min.", "r²SCAN+rVV10 relaxation (24 atoms, 16 k-points, 5 steps): 29 s on 4 vCPUs (AMD EPYC 9R45).", "r²SCAN+rVV10 single point with band energies, 2 runs (24 atoms, 16 k-points): 25 s (bands at 15 k-points) and 1.8 min (bands at 40 k-points) on 4 vCPUs.", "r²SCAN+rVV10+SOC single point with band energies (24 atoms, 8 k-points, bands at 11 k-points): 2.4 min on 4 vCPUs (Intel Xeon Platinum 8259CL).", "Together these used 31 vCPU-minutes."]}}